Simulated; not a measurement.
{"formula": "RbLiZn2O3", "space_group": "P4_2/mnm", "property": "electronic permittivity and Born charges", "method": {"name": "HSE06 perturbation theory, with the ions held, on the structure from r²SCAN", "program": "dft", "known_error": "In our tests of HSE06 on 19 crystals without moments, the electronic permittivity was typically 2% from the measured one, and at worst 35% too low."}, "notes": ["The indices and the reflectance, at normal incidence, hold well below the gap and above the vibrations, and the polarisability is by Clausius and Mossotti's relation. A single permittivity is a mean over directions, and the single index and the reflectance follow from the mean electronic permittivity. The principal indices are listed lowest first, and the birefringence is their spread.", "Tensors have x along a and y in the plane of a and b, and a Born tensor is that of the atom at its site's listed position, with a row for each direction of the field. An element's sites are numbered in the structure's order.", "The structure's stability wasn't tested in HSE06.", "The remaining notes are on the crystal's structure and ground state.", "The gap in r²SCAN is typically 20 to 30% too narrow, by our tests."], "values": {"electronic_permittivity": 3.33, "refractive_index": 1.82, "principal_refractive_indices": [1.82, 1.82, 1.83], "birefringence": 0.009, "reflectance_below_the_gap": 0.085, "electronic_polarisability_Å3_per_formula_unit": 9.47, "electronic_permittivity_tensor": [[3.31, 0, 0], [0, 3.31, 0], [0, 0, 3.35]], "born_charges_e": [{"site": "Rb", "mean": 1.28, "tensor": [[1.32, -0.1, 0], [-0.1, 1.32, 0], [0, 0, 1.21]]}, {"site": "Li", "mean": 0.91, "tensor": [[0.89, 0.16, 0], [0.16, 0.89, 0], [0, 0, 0.96]]}, {"site": "Zn", "mean": 1.99, "tensor": [[1.88, -0.12, 0], [-0.32, 2.0, 0], [0, 0, 2.1]]}, {"site": "O1", "mean": -2.05, "tensor": [[-2.22, 0.4, 0], [0.4, -2.22, 0], [0, 0, -1.73]]}, {"site": "O2", "mean": -2.06, "tensor": [[-1.65, 0.04, 0], [0.23, -2.22, 0], [0, 0, -2.32]]}]}, "structure": {"cell": {"a": 10.308, "c": 3.419}, "sites": [["Rb", "4f", 0.1095, 0.1095, 0], ["Li", "4g", 0.2015, 0.7985, 0], ["Zn", "8i", 0.1718, 0.4271, 0], ["O", "4f", 0.3583, 0.3583, 0], ["O", "8i", 0.1545, 0.6143, 0]], "relaxed_in": "r²SCAN", "starting_structure": "a measured one from the Crystallography Open Database"}, "ground_state": {"method": "r²SCAN", "program": "dft", "energy_above_hull_meV_per_atom": 0, "magnetic_order": "none"}, "run_times": {"this_property": ["HSE06 single point (28 atoms, 12 k-points): 25 s on 16 vCPUs (AMD EPYC).", "HSE06 DFPT permittivity and Born charges with their ground state (28 atoms, 12 k-points, further k-points of its own for the field's response): 2.0 min on 16 vCPUs (AMD EPYC).", "Together these used 38 vCPU-minutes."]}}